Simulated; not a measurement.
{"formula": "Au2GaBi", "space_group": "R-3m", "property": "electric field gradients and quadrupole couplings", "method": {"name": "r²SCAN", "program": "dft", "known_error": "These runs use's own PAW data, which differ from the ground state's."}, "notes": ["Spin–orbit coupling is left out, which can move the gradients at and beside Au and Bi. In our tests it moved some heavy elements' by next to nothing, and Bi's in Bi₂Se₃ by over half."], "caution": "Some of these results are doubtful; see the notes after them.", "structure": {"cell": {"a": 4.174, "c": 17.282}, "sites": [["Au", "6c", 0, 0, 0.2718], ["Ga", "3a", 0, 0, 0], ["Bi", "3b", 0, 0, 0.5]], "relaxed_in": "r²SCAN", "starting_structure": "a calculated one from the Alexandria database"}, "values": {"sites": {"Au": {"Vzz_1e21_V_per_m2": 1.1, "asymmetry": 0.0, "isotope": "197Au", "quadrupole_coupling_size_MHz": 14.5, "highest_NQR_line_MHz": 7.27}, "Ga": {"Vzz_1e21_V_per_m2": 9.62, "asymmetry": 0.0, "isotope": "69Ga", "quadrupole_coupling_size_MHz": 39.8, "highest_NQR_line_MHz": 19.9}, "Bi": {"Vzz_1e21_V_per_m2": 6.11, "asymmetry": 0.0, "Vzz_axis": "along c", "isotope": "209Bi", "quadrupole_coupling_size_MHz": 62.4, "highest_NQR_line_MHz": 10.4}}}, "ground_state": {"method": "r²SCAN", "program": "dft", "energy_above_hull_meV_per_atom": 58, "magnetic_order": "none"}, "notes_on_the_results": {"notes": ["The gradients are for atoms at rest. Vzz is the tensor's principal value of largest size. A coupling is the size of eQVzz/h, for the isotope's tabulated quadrupole moment Q (Stone, IAEA, INDC(NDS)-0833, 2021, and for Bi arXiv:2503.19488).", "At Bi, a coarser mesh of k-points changes the gradient by 8%.", "By Löwdin's projections in the DFT code, Bi's p orbital along the axis of Vzz holds 0.98 electrons, and the two across it 1.05 each on average. These counts move charge from anions to cations, so they compare only between sites with like neighbours, and to about 0.03 electron. In our tests an imbalance of under 0.2 electron followed the gradient poorly.", "The gradient at Au is less sure than the known error says. Those of linear gold(I) were 11 to 38% too small, and those of square-planar gold(III) up to 1.9 mm/s off, most of all where the measured one is near zero.", "At Au and Ga, a coarser mesh of k-points may change the gradient by up to a quarter, or by 0.04 × 10²¹ V/m² where it is small."]}, "run_times": {"this_property": ["r²SCAN single point with electric field gradients (4 atoms, 12,544 k-points): 2.5 min on 4 vCPUs (Intel Xeon).", "r²SCAN single point with electric field gradients on a coarser k-mesh as a check (4 atoms, 5,324 k-points): 74 s on 4 vCPUs (Intel Xeon).", "r²SCAN single point (4 atoms, 2,560 k-points): 29 s on 4 vCPUs (Intel Xeon).", "Together these used 17 vCPU-minutes."]}}